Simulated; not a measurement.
{"formula": "CaSnO3", "space_group": "R-3", "property": "point defect", "of": {"defect": "Sn on Ca's site"}, "method": {"name": "r²SCAN supercell at one k-point, searched from several starting structures in PBEsol, relaxed in VASP, given its energies by single points in our DFT code, corrected for its size, and set against HSE06's band edges", "program": "VASP 6.6.1 for the supercells' structures, with our DFT code for their energies, our DFT code for the band edges and the permittivity, and pydefect 0.10.1 for the correction", "known_error": "This sort of defect wasn't checked systematically, but donors' levels deeper than 0.1 eV were 0.4 eV from measured ones on average, and anion vacancies' 0.6 eV; formation energies were 0.5 eV off for Schottky and Frenkel pairs, nearly all in halides, and a like calculation of neutral oxygen vacancies was 0.8 eV off. All those tests but the oxygen vacancies' had VASP's energies for the supercells, and not our DFT code's. The cells weren't relaxed again in our DFT code, which would usually change the energies only slightly. A capture's relaxation and emission peak are more sensitive to that."}, "notes": ["Charges from +2 to 0 were calculated, in a supercell of 60 atoms whose images lie 9.8 Å apart. There, at one mean-value k-point, away from Γ, VASP relaxed nine defect structures with PBEsol, and then, with r²SCAN, the best at each charge that the defect held. A relaxation stops, often at its first step in the second functional, once it is predicted to gain under 4 meV more in the first or 8 meV in the second, and that gain is counted. One that runs out of steps may have up to 50 meV left. The size correction (after Kumagai and Oba) uses a static permittivity of 10.1.", "Places off the site weren't searched at a charge of +2, and so small an ion may lie lower at one. Only the nearest neighbours are listed, so longer bonds may be left out. HSE06 often makes so wide a gap too narrow, by a few tenths of an eV or, in the widest, by over 2 eV, so levels may lie further from one edge or both than is given, and one just inside the true gap may be missed. The edges' error also passes into the formation energies of charged states, and of those with a shallow or localised carrier.", "The remaining notes are on the crystal's structure and ground state.", "A real form can lie above another if it is made at high pressure or temperature. DFT can also misrank two forms, as r²SCAN puts rutile above anatase, and hcp Co above bcc.", "The gap in r²SCAN is typically 20 to 30% too narrow, by our tests."], "caution": "Some of these results are doubtful; see the notes after them.", "values": {"host_band_gap_eV": 4.79, "stable_charges": [2, 0], "further_charges_may_be_stable": true, "transition_levels": [{"charges": "+2/0", "above_valence_band_eV": 3.4, "below_conduction_band_eV": 1.39}], "formation_energy_with_fermi_level_at_valence_band_top_eV": {"+2": -5.48, "+1": -1.89, "0": 1.32}, "formation_energy_with_fermi_level_in_mid_gap_eV": -0.69, "growth_for_these_energies": {"favours_the_defect": "most", "chemical_potentials_from_elements_at_0_K_eV": {"Sn": 0.0, "Ca": -4.02}, "in_equilibrium_with": ["elemental Sn", "solid SnO₂ from the Materials Project"]}, "opposite_growth": {"chemical_potentials_from_elements_at_0_K_eV": {"Sn": -3.54, "Ca": -5.59}, "in_equilibrium_with": ["O₂ gas at 1000 K and 1 bar", "solid Ca₂SnO₄ from the Materials Project"], "adds_to_formation_energy_eV": 1.98}, "capture_of_a_carrier": {"charge_before": 0, "captures": "hole", "zero_phonon_line_eV": 3.22, "relaxation_energy_eV": null, "mean_phonon_energy_meV": null, "huang_rhys_factor": null, "classical_barrier_to_nonradiative_capture_eV": null, "emission_peak_if_radiative_eV": null, "emission_width_at_300_K_eV": null}}, "structure": {"cell": {"a": 5.502, "c": 15.3}, "sites": [["Ca", "6c", 0, 0, 0.1376], ["Sn", "6c", 0, 0, 0.3456], ["O", "18f", 0.0195, 0.3885, 0.924]], "relaxed_in": "r²SCAN", "starting_structure": "a measured one from the Crystallography Open Database"}, "ground_state": {"method": "r²SCAN", "program": "our DFT code", "energy_above_hull_meV_per_atom": 13, "magnetic_order": "none"}, "notes_on_the_results": {"notes": ["Aligned by the mean electrostatic potential, HSE06's valence-band top lies 0.77 eV below r²SCAN's, and its conduction-band bottom 0.23 eV above r²SCAN's, whose gap is 3.80 eV with the supercell's settings. These values leave out spin–orbit coupling, which hardly changes the ground state's gap. Unless it is said below, a deep level stays put while those edges move, so its depth changes by that edge's shift.", "The formation energies and levels are from single points in our DFT code with r²SCAN, at the same k-point, on the structures that VASP relaxed: the perfect cell's and the defect's at charges of +2, +1 and 0. The elements' energies are our DFT code's too, as the chemical potentials are. The structures, the spins, the orbitals that decide which states count and the relaxation that follows a capture are VASP's. So are r²SCAN's own gap and band edges above, and the energy by which the perfect crystal traps a carrier, which therefore compares only roughly with the energies here.", "The level (+2/0) takes more than one electron at once (negative U), and there the charge +1 lies 0.18 eV higher.", "At a charge of +2, it has 6 O at 2.08 to 2.22 Å, where Ca had 6 O at 2.29 to 2.46 Å. At a charge of 0, it has 6 O at 2.33 to 2.54 Å, where Ca had 6 O at 2.29 to 2.46 Å.", "At a charge of 0 the defect can capture a hole from the valence-band top, which frees 3.22 eV. The energy that the atoms then give to phonons is too sensitive to the small forces that were left on the initial structure, so it isn't given, and nor is what follows from it. Any error in HSE06's gap passes into these energies. This capture is at the level (+1/0), 3.22 eV above the valence-band top and 1.58 eV below the conduction-band bottom. That isn't among the levels above, since the state at a charge of +1 misses being stable by 0.18 eV where it comes nearest. In that state, with one unpaired electron and 34% of the atoms' spin on one Sn, it has 6 O at 2.20 to 2.36 Å, where Ca had 6 O at 2.29 to 2.46 Å. The hole is taken from its band's edge, though by this method it first traps itself in this crystal, by 0.66 eV, which would lower the zero-phonon line by as much.", "No run was made at a negative charge, since the search stops where PBEsol shows no level of the defect's own for more electrons, so such a state isn't ruled out.", "O₂ is taken as no richer than at 1000 K and 1 bar, and all else is at 0 K. With the Fermi level less than 2.74 eV above the valence-band top its energy is below zero, so it would form until it had pushed the Fermi level back.", "The remaining notes are on the crystal's structure and ground state.", "The crystal lies 13 meV per atom above another structure of this formula, a measured one (COD 9015404) in space group Pnma."]}, "run_times": {"this_property": ["Our DFT code, HSE06 single point with band energies (10 atoms, 50 k-points, bands at 2 k-points): 24 s on 16 vCPUs (AMD EPYC).", "Our DFT code, r²SCAN single point with band energies (10 atoms, 196 k-points, bands at 4 k-points): 8 s on 4 vCPUs (AMD EPYC).", "Our DFT code, r²SCAN DFPT Γ-point phonons, permittivity and Born charges with their ground state (10 atoms, 4×4×4 k-mesh, further k-points of its own for the field's response): 13 s on 16 vCPUs (AMD EPYC).", "pydefect, finite-size charge corrections, 8 runs: 1 to 2 s each on 4 vCPUs (AMD EPYC), summing to 15 s.", "Our DFT code, r²SCAN single point, 4 runs (60 atoms, 1 k-point): from 37 s to 68 s (spin-polarised, charged cell) on 4 vCPUs (Intel Xeon), summing to 3.1 min.", "Its runs, timed or not, include those on the perfect crystal, and any on an element, but not those behind its hull of competing phases."]}}